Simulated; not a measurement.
{"formula": "Tl2BiAsTe4", "space_group": "P2/m", "property": "electric field gradients and quadrupole couplings", "method": {"name": "r²SCAN+rVV10", "program": "dft", "known_error": "In our tests on 74 crystals, 83 quadrupole couplings of various elements lay typically 10% from the measured ones, and within 25% four times in five, though small ones can be far off."}, "notes": ["The gradients are for atoms at rest. Vzz is the tensor's principal value of largest size. A coupling is the size of eQVzz/h, for the isotope's tabulated quadrupole moment Q (Stone, IAEA, INDC(NDS)-0833, 2021, and for Bi arXiv:2503.19488). A site's number counts its element's sites in the structure's order. The gradients are calculated with harder PAW data than usual, which can change the gradients at elements other than Bi by about a tenth.", "Spin–orbit coupling is left out, which can move the gradients at and beside Tl, Bi and Te. In our tests it moved some heavy elements' by next to nothing, and Bi's in Bi₂Se₃ by over half.", "The remaining notes are on the crystal's structure and ground state.", "Without spin–orbit coupling, the gap in r²SCAN+rVV10 of a compound of Pb, Bi or Po can be far wider than the real one, as it is in PbTe and Bi₂Te₃.", "With spin–orbit coupling a gap in r²SCAN+rVV10 is usually too narrow, so it needn't be nearer the real one than the gap without."], "caution": "Some of these results are doubtful; see the notes after them.", "values": {"sites": {"Tl1": {"Vzz_1e21_V_per_m2": -5.03, "asymmetry": 0.44}, "Tl2": {"Vzz_1e21_V_per_m2": -6.45, "asymmetry": 0.46}, "Bi": {"Vzz_1e21_V_per_m2": 3.48, "asymmetry": 0.19, "Vzz_axis": "at 49° to its shortest bond (to Te)", "isotope": "209Bi", "quadrupole_coupling_size_MHz": 35.5, "highest_NQR_line_MHz": 5.9}, "As": {"Vzz_1e21_V_per_m2": -1.92, "asymmetry": 0.84, "isotope": "75As", "quadrupole_coupling_size_MHz": 14.4, "highest_NQR_line_MHz": 8.02}, "Te1": {"Vzz_1e21_V_per_m2": 10.2, "asymmetry": 0.28}, "Te2": {"Vzz_1e21_V_per_m2": -10.6, "asymmetry": 0.67}}}, "structure": {"cell": {"a": 7.628, "b": 4.381, "c": 8.19, "beta": 107.91}, "sites": [["Tl", "1a", 0, 0, 0], ["Tl", "1e", 0.5, 0.5, 0], ["Bi", "1f", 0, 0.5, 0.5], ["As", "1g", 0.5, 0, 0.5], ["Te", "2m", 0.257, 0, 0.7195], ["Te", "2n", 0.28, 0.5, 0.2911]], "relaxed_in": "r²SCAN+rVV10", "starting_structure": "a calculated one, made by putting other elements into a structure from the Materials Project or the Crystallography Open Database and relaxing it with the learned potential PET-OMat"}, "ground_state": {"method": "r²SCAN+rVV10", "program": "dft", "energy_above_hull_meV_per_atom": 27, "magnetic_order": "none"}, "notes_on_the_results": {"notes": ["By Löwdin's projections, Bi's p orbital along the axis of Vzz holds 0.85 electrons, and the two across it 0.87 each on average. These counts move charge from anions to cations, so they compare only between sites with like neighbours, and to about 0.03 electron. In our tests an imbalance of under 0.2 electron followed the gradient poorly.", "Where the asymmetry is near 1, Vzz's sign and axis say little."]}, "run_times": {"this_property": ["r²SCAN+rVV10 single point with electric field gradients (8 atoms, 144 k-points, 800 eV cutoff): 84 s on 4 vCPUs (Intel Xeon).", "r²SCAN+rVV10 single point (8 atoms, 144 k-points): 60 s on 4 vCPUs (Intel Xeon).", "Together these used 9.6 vCPU-minutes."]}}